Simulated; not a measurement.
{"title": "A matched pair for the selective deposition of Al₂O₃: AlMe₃, with SiMe₂(NMe₂)₂ as the inhibitor, on Cu(111) and on SiO₂", "precursor": "AlMe₃ [trimethylaluminium]", "inhibitor": "SiMe₂(NMe₂)₂ [bis(dimethylamino)dimethylsilane]", "co-reactant": "H₂O [water]", "series": ["Selective deposition: each precursor, after SiMe₂(NMe₂)₂ [bis(dimethylamino)dimethylsilane], on two surfaces. The first is bare Cu(111), and the second is amorphous SiO₂ with 4.1 OH per nm²", "Selective deposition: AlMe₃ [trimethylaluminium], after each inhibitor, on two surfaces. The first is bare Cu(111), and the second is amorphous SiO₂ with 4.1 OH per nm²"], "method": "Plane-wave PAW DFT, on periodic slabs. Learned potentials quenched any glass and proposed the poses and paths, and r²SCAN+rVV10 refined the lowest, so it gives the structures, bond lengths and charges. The other functionals' energies are single points on those structures, with hybrids only where the slab has a gap. A lower pose or path may exist, and only a few sorts of first reaction were searched. On a layer those were up to three sorts at what is left of the surface, and one attack on the inhibitor.", "known_errors": "Such calculations failed our test of whether they predict a measured selectivity. A kinetic rule, which we fixed beforehand, turned their energies into a call of growth on one surface, on the other, or with no selectivity. It was right for 22 of 50 published cases (44%), where always saying “no selectivity” is right for 25. Of the 25 selective cases it got 6 and had 3 backwards, and it called 9 of the other 25 selective. Where all the functionals agreed it was right for 19 of 38. On 24 further cases it got 11, as does that same guess. This tests the slabs, the energies and that rule together, and says nothing of any one energy's accuracy. The simpler comparisons of rates that are given here weren't tested themselves, and neither they nor the methods' agreement should be read as a forecast of whether or where a film grows. Each surface is one small, ideal patch, which is taken to stay as it is. A rate is that of the most reactive site that was found, however scarce, so a face with few such sites can seem as reactive as one with many. Steps, grain boundaries, dirt, later reactions, the precursor's decomposition in the gas and the growth of nuclei are left out, so a ratio of first steps' rates isn't a film's selectivity. This method's transition states missed our check against measurements: r²SCAN+rVV10 put 18 of 19, mostly of small molecules on silicon and metals, lower against the gas than experiments do, and was off by 0.38 eV on average (76% of their mean size, or 3.7 decades in a rate at 250 °C), and rev-vdW-DF2 by 0.30 eV (59%). A second check judged r²SCAN+rVV10's mean errors by pass marks that we fixed beforehand. Its measurements are mostly of small molecules, and its desorptions mostly of weakly bound ones, near 200 K. The 55 free-energy barriers to desorption from metals were 22% off, mostly too high, which passes, but is no better than guessing one value for all (rev-vdW-DF2 was 30% off, mostly too low, and misses). Without Au and Ag r²SCAN+rVV10's error is 32%, which would miss. The 31 on bare oxides and graphite were 18% off, which passes (rev-vdW-DF2 was 29% off, and misses). The 20 prefactors of desorption were 1.5 decades off, mostly too high, which only just passes, but is no better than guessing one value for all. The 16 free-energy barriers to a first reaction on metals were 26% off, mostly too low, which misses (rev-vdW-DF2 was 26% off, mostly too low, and misses). The 14 free-energy barriers to a layer's decomposition on metals were 51% off, mostly too high, which misses, and is no better than guessing one value for all (rev-vdW-DF2 was 50% off, and misses). The worst was four times too high, in a perfect layer that left its fragments no free site, and 3 more layers gave no value. The 10 chances that a precursor reacts at a collision were 4.2 decades off, too high in 8, which misses, and is no better than guessing one value for all (rev-vdW-DF2 was 4.0 decades off, too high in 8, and misses). About half of those references are our estimates from the dose that saturates a face, whereas the calculation is for its best site. The 12 chances that H₂ or CH₄ reacts at a collision with a metal were 1.6 decades off, too high in 12, which passes (rev-vdW-DF2 was 1.0 decades off, too high in 10, and passes). The 43 full layers' densities were 27% off, which misses. On metals the outcome was right for 42 of 43 molecules that react on heating, and 18 of 27 that leave whole, which misses. Another 5 of its slowest cases hadn't ended. No rate was checked for a precursor of Mo, Ru or Hf, on a native oxide, or for any precursor on a layer. The SiO₂ slab isn't in its lowest form. The values here count from the slab as it was prepared, unless they say otherwise.", "definitions": "Energies are electronic ones, in eV, with no zero-point term. A binding energy, a top and a reaction energy count from the surface and the molecule apart, and are negative where they lie lower. A reaction's top is its highest saddle, or what stands in for one, and its products may lie higher still. Its barrier is that top above the whole molecule's bound state, as it's given. No barrier was searched between that state and the gas or a path's start, so the desorption barrier is taken as the binding's size. A reaction's values are those of the site where its path was followed, and its product may lie lower at another. A table of the fastest reaction's rates takes each method's own fastest at each temperature. But on a layer each reaction's way in from the gas was followed too, and gives the top where it's the harder step. A layer's loss counts from the intact layer, with any co-reactant apart. It's that of one of the better-held molecules, so a weaker one may go sooner, and the last ones later. A method that has no value for it is given r²SCAN+rVV10's in the fates. Those and the uptakes are a freshly dosed layer's, before any co-reactant. A star marks what is bound to the surface, and ·H a molecule or ligand that has taken up a hydrogen.", "rates": {"about": "Rates are by transition-state theory, from each named method's energies on r²SCAN+rVV10's structures, with a value for each temperature. The spread is the range of the methods' logarithms. rev-vdW-DF2 and optB88-vdW are close kin, so their agreement shows little. Gases are ideal, with their translation, rigid rotation, symmetry number and spin. Calculated vibrations are r²SCAN+rVV10's harmonic ones, of the whole molecule and of the surface's light atoms that it engages. A small imaginary one counts as real, and any under 50 cm⁻¹ is raised to that. Estimated vibrations come from a rule of ours, which turns a gas's rigid motions into soft vibrations and is fitted to calculated ones, so their prefactors are only typical ones. On 919 calculated states, most of them outside that fit, it misses the free energy's thermal part by 12% on average (about 13-fold in a rate at 280 °C), and by far more with bulky ligands, so it's shifted to match a like calculated state where there is one. For a bulky precursor that is bonded or reacting on an insulator's layer, that shift instead comes from fits of ours to how tightly its structure is held, made on about 4,000 calculated states. With each face left out in turn, they miss those states' thermal part by 5% on average (about threefold in a rate at 250 °C). They're less sure in the most crowded states, and at a top that is no saddle. Every site is taken to cover 0.2 nm², to match the calculated one, to ignore its neighbours and to trap each molecule that strikes it while it's empty. Desorption follows from that by detailed balance. “At once” marks a constant over kT/h, about 10¹³ s⁻¹, where this theory fails and no spread is given. A reaction's rate is how fast an unreacted site is converted for good, if that were its only reaction. A product can fall back until its by-product leaves, or until a further step uses it up, which is assumed to take a second. Only the time that a site spends unreacted is counted, so a rate can exceed that step's. A layer's group that leaves as a molecule counts as lost only once it's in the gas. An H atom that splits off an arriving molecule on a metal is assumed not to return. The rate includes the wait for a molecule, so it can't exceed the collisions, and methods that all reach that limit may still differ on the barrier. Tunnelling, other conformers and a weakly bound molecule's free gliding are left out, so the spread isn't the whole error. These are single steps on an ideal face, and not rates of growth.", "celsius": [150, 250, 350], "pressures_Pa": {"precursor": 10, "inhibitor": 100, "co-reactant": 100}}, "surfaces": {"Cu(111)": {"is": "bare Cu(111)", "work_function_eV": {"r²SCAN+rVV10": 4.93}}, "SiO₂": {"is": "amorphous SiO₂ with 4.1 OH per nm²", "note": "This is one patch of 1.5 nm² of one glass, whose sites differ from each other and from other patches'. It has strained small rings, and hollows about 5 Å deep.", "slab's_band_edges_from_the_vacuum_eV": {"r²SCAN+rVV10": {"highest_filled": -8.15, "lowest_empty": -1.93}, "HSE06-D3(BJ)": {"highest_filled": -9.09, "lowest_empty": -1.75}}}}, "precursor_on_the_clean_surfaces": {"Cu(111)": {"cell": "0.88 nm², 64 atoms before the gas, 4×4 k-points and 510 eV", "whole_molecule": {"held_by": "3 bonds between its Al and the face's Cu and 1 bond between its C and the face's Cu", "shortest_distances_Å": {"its Al to the face's Cu": 2.52, "its C to the face's Cu": 2.2}, "its_most_stretched_bond": "Al–C, by 9%", "binding_energy_eV": {"r²SCAN+rVV10": -1.1, "rev-vdW-DF2": -0.74, "optB88-vdW": -0.77, "spread": "0.36 eV (33%)"}, "vibrations": "calculated", "desorption": {"log10_prefactor_per_second_at_250_C": 17.0, "log10_rate_constant_per_second": {"r²SCAN+rVV10": [4.9, 7.2, 8.8], "rev-vdW-DF2": [9.2, 10.7, 11.7], "optB88-vdW": [8.8, 10.4, 11.5], "spread": [4.3, 3.5, 2.9]}}}, "fastest_reaction_by_r²SCAN+rVV10_at_250_C": {"equation": "AlMe₃ → C₃H₈Al* + H*, by C–H scission", "doubts": ["Some of these results are doubtful; see the notes after them."], "sort": "scission of one of its C–H bonds", "lengths_at_its_top_Å": {"C–H, parting": 1.67}, "bader_charge_of_the_gas's_atoms_at_its_end_e": -0.49, "barrier_eV": {"r²SCAN+rVV10": 1.01, "rev-vdW-DF2": 1.07, "optB88-vdW": 1.19, "spread": "0.18 eV (18%)"}, "reaction_energy_eV": {"r²SCAN+rVV10": -0.92, "rev-vdW-DF2": -0.43, "optB88-vdW": -0.37, "spread": "0.55 eV (60%)"}, "vibrations": "calculated", "log10_prefactor_per_second_at_250_C": 12.5, "notes_on_the_results": {"doubts": ["By r²SCAN+rVV10 at 250 °C its H could return within a second, so its rate holds only if that H is carried off."]}}, "log10_rate_of_the_fastest_reaction_per_site_per_second": {"r²SCAN+rVV10": [1.7, 1.4, 1.2], "rev-vdW-DF2": [-3.1, -2.6, -2.2], "optB88-vdW": [-4.2, -3.5, -3.0], "spread": [5.9, 4.9, 4.2]}, "other_reactions": [{"equation": "AlMe₃ → AlMe₂* + Me*", "doubts": ["Some of these results are doubtful; see the notes after them."], "r²SCAN+rVV10": {"reaction_energy_eV": -1.12}, "notes_on_the_results": {"doubts": ["At 250 °C its product mostly falls back.", "Another proposed path, which might be lower, came to nothing in DFT."]}}]}, "SiO₂": {"cell": "1.45 nm², 101 atoms before the gas, 1×1 k-points and 540 eV", "whole_molecule": {"held_by": "1 bond between its Al and the face's O", "shortest_distances_Å": {"its Al to the face's O": 1.99}, "bader_charge_of_the_bound_molecule_e": 0.03, "binding_energy_eV": {"r²SCAN+rVV10": -1.15, "rev-vdW-DF2": -0.95, "optB88-vdW": -1.08, "HSE06-D3(BJ)": -1.1, "ωB97M-V": -1.09, "spread": "0.20 eV (17%)"}, "vibrations": "calculated", "desorption": {"log10_prefactor_per_second_at_250_C": 18.2, "log10_rate_constant_per_second": {"r²SCAN+rVV10": [5.7, 8.1, 9.7], "rev-vdW-DF2": [8.0, 10.0, 11.3], "optB88-vdW": [6.4, 8.7, 10.2], "HSE06-D3(BJ)": [6.2, 8.5, 10.0], "ωB97M-V": [6.4, 8.6, 10.2], "spread": [2.3, 1.9, 1.6]}}}, "fastest_reaction_by_r²SCAN+rVV10_at_250_C": {"equation": "O–H* + AlMe₃ → O–AlMe₂* + CH₄", "sort": "exchange of its Me with the face's O–H", "lengths_at_its_top_Å": {"O–H, parting": 1.19, "Al–C, parting": 2.09, "H–C, forming": 1.46, "Al–O, forming": 2.98}, "barrier_eV": {"r²SCAN+rVV10": 0.24, "rev-vdW-DF2": 0.16, "optB88-vdW": 0.15, "HSE06-D3(BJ)": 0.22, "ωB97M-V": 0.37, "spread": "0.22 eV (92%)"}, "reaction_energy_with_the_by_product_in_the_gas_eV": {"r²SCAN+rVV10": -2.43, "rev-vdW-DF2": -2.33, "optB88-vdW": -2.48, "HSE06-D3(BJ)": -2.44, "ωB97M-V": -2.39, "spread": "0.15 eV (6%)"}, "the_same_with_the_product_settled_to_a_lower_form_which_the_rates_do_not_use_eV": {"r²SCAN+rVV10": -2.74, "rev-vdW-DF2": -2.54, "optB88-vdW": -2.68, "HSE06-D3(BJ)": -2.66, "ωB97M-V": -2.68, "spread": "0.20 eV (7%)"}, "desorption_barrier_of_the_by_product_eV": {"r²SCAN+rVV10": 0.21, "rev-vdW-DF2": 0.2, "optB88-vdW": 0.3, "HSE06-D3(BJ)": 0.24, "ωB97M-V": 0.22, "spread": "0.10 eV (48%)"}, "vibrations": "calculated", "log10_prefactor_per_second_at_250_C": 12.9}, "log10_rate_of_the_fastest_reaction_per_site_per_second": {"r²SCAN+rVV10": [4.5, 4.4, 4.4], "rev-vdW-DF2": [4.5, 4.4, 4.4], "optB88-vdW": [4.5, 4.4, 4.4], "HSE06-D3(BJ)": [4.5, 4.4, 4.4], "ωB97M-V": [4.5, 4.4, 4.3], "spread": [0.0, 0.0, 0.1]}, "other_reactions": [{"equation": "AlMe₃ → AlC₂H₆* + CH₃*", "r²SCAN+rVV10": {"reaction_energy_eV": -2.67}}]}}, "inhibitor_on_the_clean_surfaces": {"Cu(111)": {"cell": "0.88 nm², 64 atoms before the gas, 4×4 k-points and 510 eV", "whole_molecule": {"held_by": "no bond or hydrogen bond, going by distances", "shortest_distances_Å": {"its N to the face's Cu": 2.35}, "its_most_stretched_bond": "Si–N, by 3%", "bader_charge_of_the_bound_molecule_e": 0.01, "binding_energy_eV": {"r²SCAN+rVV10": -1.16, "rev-vdW-DF2": -0.77, "optB88-vdW": -0.94, "spread": "0.39 eV (34%)"}, "vibrations": "calculated", "desorption": {"log10_prefactor_per_second_at_250_C": 19.7, "log10_rate_constant_per_second": {"r²SCAN+rVV10": [6.9, 9.4, 11.0], "rev-vdW-DF2": [11.5, "at once", "at once"], "optB88-vdW": [9.5, 11.5, 12.8], "spread": [4.6, null, null]}}}, "fastest_reaction_by_r²SCAN+rVV10_at_250_C": {"equation": "SiMe₂(NMe₂)₂ → C₆H₁₇N₂Si* + H*, by C–H scission", "doubts": ["Some of these results are doubtful; see the notes after them."], "sort": "scission of one of its C–H bonds", "lengths_at_its_top_Å": {"C–H, parting": 1.96}, "bader_charge_of_the_gas's_atoms_at_its_end_e": -0.38, "barrier_eV": {"r²SCAN+rVV10": 1.09, "rev-vdW-DF2": 0.92, "optB88-vdW": 0.98, "spread": "0.17 eV (16%)"}, "top_eV": {"r²SCAN+rVV10": -0.06, "rev-vdW-DF2": 0.15, "optB88-vdW": 0.04, "spread": "0.21 eV"}, "reaction_energy_eV": {"r²SCAN+rVV10": -0.47, "rev-vdW-DF2": -0.07, "optB88-vdW": -0.18, "spread": "0.40 eV (85%)"}, "vibrations": "calculated", "log10_prefactor_per_second_at_250_C": 14.9, "notes_on_the_results": {"doubts": ["By r²SCAN+rVV10 at 250 °C its H could return within a second, so its rate holds only if that H is carried off.", "Its reaction energy is that of a lower form of the product, to which no way was calculated."]}}, "log10_rate_of_the_fastest_reaction_per_site_per_second": {"r²SCAN+rVV10": [1.8, 1.5, 1.3], "rev-vdW-DF2": [-0.7, -0.6, -0.5], "optB88-vdW": [0.6, 0.5, 0.4], "spread": [2.5, 2.1, 1.8]}, "other_reactions": [{"equation": "SiMe₂(NMe₂)₂ → SiMe₂(NMe₂)* + NMe₂*", "doubts": ["Some of these results are doubtful; see the notes after them."], "r²SCAN+rVV10": {"top_eV": 0.23, "reaction_energy_eV": -0.65}, "notes_on_the_results": {"doubts": ["At 250 °C its product mostly falls back.", "Another proposed path, which might be lower, came to nothing in DFT.", "On its path the molecule comes near its periodic image, so the values include that contact.", "Its reaction energy is that of a lower form of the product, to which no way was calculated."]}}]}, "SiO₂": {"cell": "1.45 nm², 101 atoms before the gas, 1×1 k-points and 540 eV", "whole_molecule": {"held_by": "2 hydrogen bonds between its N and the face's H", "shortest_distances_Å": {"its N to the face's H": 1.6}, "bader_charge_of_the_bound_molecule_e": 0.17, "binding_energy_eV": {"r²SCAN+rVV10": -1.3, "rev-vdW-DF2": -1.23, "optB88-vdW": -1.45, "HSE06-D3(BJ)": -1.28, "ωB97M-V": -1.21, "spread": "0.24 eV (18%)"}, "vibrations": "calculated", "desorption": {"log10_prefactor_per_second_at_250_C": 20.2, "log10_rate_constant_per_second": {"r²SCAN+rVV10": [5.7, 8.5, 10.3], "rev-vdW-DF2": [6.5, 9.1, 10.9], "optB88-vdW": [3.9, 7.0, 9.1], "HSE06-D3(BJ)": [5.9, 8.6, 10.4], "ωB97M-V": [6.7, 9.3, 11.0], "spread": [2.8, 2.3, 1.9]}}}, "fastest_reaction_by_r²SCAN+rVV10_at_250_C": {"equation": "O–H* + SiMe₂(NMe₂)₂ → O–SiMe₂(NMe₂)* + HNMe₂", "sort": "exchange of its NMe₂ with the face's O–H", "lengths_at_its_top_Å": {"O–H, parting": 1.95, "H–N, forming": 1.02, "Si–O, forming": 2.2}, "barrier_eV": {"r²SCAN+rVV10": 0.5, "rev-vdW-DF2": 0.55, "optB88-vdW": 0.45, "HSE06-D3(BJ)": 0.6, "ωB97M-V": 0.35, "spread": "0.25 eV (50%)"}, "top_eV": {"r²SCAN+rVV10": -0.8, "rev-vdW-DF2": -0.68, "optB88-vdW": -0.99, "HSE06-D3(BJ)": -0.69, "ωB97M-V": -0.86, "spread": "0.31 eV (39%)"}, "desorption_barrier_of_the_by_product_eV": {"r²SCAN+rVV10": 0.41, "rev-vdW-DF2": 0.37, "optB88-vdW": 0.54, "HSE06-D3(BJ)": 0.41, "ωB97M-V": 0.45, "spread": "0.17 eV (41%)"}, "vibrations": "calculated", "log10_prefactor_per_second_at_250_C": 11.3}, "log10_rate_of_the_fastest_reaction_per_site_per_second": {"r²SCAN+rVV10": [3.6, 2.3, 1.4], "rev-vdW-DF2": [2.3, 1.2, 0.4], "optB88-vdW": [4.6, 4.1, 2.9], "HSE06-D3(BJ)": [2.3, 1.2, 0.4], "ωB97M-V": [4.4, 2.9, 1.8], "spread": [2.3, 2.9, 2.5]}}}, "inhibitor_layers": {"Cu(111)": {"form": "a layer of SiC₆H₁₇N₂ from SiMe₂(NMe₂)₂, held by C–Cu bonds (SiMe₂(NMe₂)₂ → SiC₆H₁₇N₂* + ½ H₂)", "molecules_in_the_cell": 3, "molecules_per_nm2": 2.0, "height_Å": 6.1, "bonds_to_the_face": {"C–Cu": {"for_each_molecule": 1.7, "mean_Å": 2.16}, "N–Cu": {"for_each_molecule": 0.7, "mean_Å": 2.19}}, "share_of_the_face_hidden_from_above": 0.95, "widest_opening_from_above_Å": 1.1, "widest_opening_with_one_missing_Å": 5.5, "energy_of_adding_the_first_eV": {"r²SCAN+rVV10": -0.42, "rev-vdW-DF2": 0.03, "optB88-vdW": -0.05, "spread": "0.45 eV (107%)"}, "notes_on_the_results": {"doubts": ["By r²SCAN+rVV10 this form wouldn't be taken up in 100 s at 100 Pa and then stay for a second, between 100 and 300 °C, so the layer may not form.", "At 200 °C, with the inhibitor at 100 Pa and what it gives off at 0.1 Pa, this layer's free energy is about 1.4 eV a cell above that of the clean face, by r²SCAN+rVV10 and a lone molecule's thermal terms. So it would fill only with more of the inhibitor, or less of that gas."]}}, "SiO₂": {"form": "a layer of SiC₄H₁₂N from SiMe₂(NMe₂)₂, held by Si–O bonds, in place of some of the face's H (SiMe₂(NMe₂)₂ + H* → SiC₄H₁₂N* + C₂H₇N)", "molecules_in_the_cell": 3, "molecules_per_nm2": 2.1, "height_Å": 3.8, "bonds_to_the_face": {"Si–O": {"for_each_molecule": 1.0, "mean_Å": 1.68}}, "share_of_the_face_hidden_from_above": 0.74, "widest_opening_from_above_Å": 4.0, "widest_opening_with_one_missing_Å": 6.1, "face's_protons_left_in_the_cell": {"O–H": 3}, "energy_of_adding_the_first_eV": {"r²SCAN+rVV10": -1.47, "rev-vdW-DF2": -1.4, "optB88-vdW": -1.56, "HSE06-D3(BJ)": -1.49, "ωB97M-V": -1.41, "spread": "0.16 eV (11%)"}, "loss_by_heat": {"equation": "C₄H₁₂NOSi* + H* → C₄H₁₃NOSi", "doubts": ["Some of these results are doubtful; see the notes after them."], "top_eV": {"r²SCAN+rVV10": 2.06, "rev-vdW-DF2": 1.89, "optB88-vdW": 1.96, "HSE06-D3(BJ)": 2.03, "ωB97M-V": 2.03, "spread": "0.17 eV (8%)"}, "reaction_energy_with_the_by_product_in_the_gas_eV": {"r²SCAN+rVV10": 2.52, "rev-vdW-DF2": 2.26, "optB88-vdW": 2.59, "HSE06-D3(BJ)": 2.54, "ωB97M-V": 2.56, "spread": "0.33 eV (13%)"}, "vibrations": "calculated", "log10_rate_per_molecule_per_second": {"r²SCAN+rVV10": [-11.2, -6.6, -3.4], "rev-vdW-DF2": [-9.2, -4.9, -2.0], "optB88-vdW": [-10.5, -5.7, -2.6], "HSE06-D3(BJ)": [-10.9, -6.3, -3.2], "ωB97M-V": [-10.9, -6.3, -3.2], "spread": [2.0, 1.7, 1.4]}, "notes_on_the_results": {"doubts": ["Another proposed path, which might be lower, came to nothing in DFT.", "A path with a saddle 0.22 eV lower was passed over, for its poorer product or its other stages.", "The layer is crowded, in that its weakest molecule gains 0.5 eV less than a lone one in r²SCAN+rVV10. Any one molecule's loss can relieve that, so a fast loss may only thin the layer."]}}, "loss_by_H₂O": {"equation": "C₄H₁₂NSi* + H₂O → C₄H₁₃NOSi + H*", "doubts": ["Some of these results are doubtful; see the notes after them."], "top_eV": {"r²SCAN+rVV10": 0.93, "rev-vdW-DF2": 0.92, "optB88-vdW": 0.92, "HSE06-D3(BJ)": 1.05, "ωB97M-V": 1.04, "spread": "0.13 eV (14%)"}, "reaction_energy_with_the_by_product_in_the_gas_eV": {"r²SCAN+rVV10": 0.35, "rev-vdW-DF2": 0.25, "optB88-vdW": 0.52, "HSE06-D3(BJ)": 0.47, "ωB97M-V": 0.52, "spread": "0.27 eV (77%)"}, "vibrations": "calculated", "log10_rate_per_molecule_per_second": {"r²SCAN+rVV10": [-10.5, -8.3, -6.8], "rev-vdW-DF2": [-10.3, -8.2, -6.7], "optB88-vdW": [-10.3, -8.2, -6.7], "HSE06-D3(BJ)": [-11.8, -9.4, -7.7], "ωB97M-V": [-11.7, -9.3, -7.7], "spread": [1.5, 1.2, 1.0]}, "notes_on_the_results": {"doubts": ["The layer is crowded, in that its weakest molecule gains 0.5 eV less than a lone one in r²SCAN+rVV10. Any one molecule's loss can relieve that, so a fast loss may only thin the layer."]}}}}, "precursor_on_a_full_layer": {"Cu(111)": "It wasn't calculated, since this layer isn't shown to stay at any of these temperatures, by any of the methods.", "SiO₂": {"cell": "1.45 nm², with 152 atoms in the slab and its layer, 1×1 k-points and a cutoff of 540 eV", "not_searched": ["The clean face's reaction AlMe₃ → AlC₂H₆* + CH₃* wasn't searched here."], "whole_molecule": {"held_by": "bonding of its Al to an inhibitor's N", "shortest_distances_Å": {"its Al to an inhibitor's N": 2.09}, "height_of_its_Al_above_the_undisturbed_layer's_highest_heavy_atom_Å": 1.8, "bader_charge_of_the_bound_molecule_e": 0.0, "binding_energy_eV": {"r²SCAN+rVV10": -1.29, "rev-vdW-DF2": -1.12, "optB88-vdW": -1.26, "HSE06-D3(BJ)": -1.21, "ωB97M-V": -1.3, "spread": "0.18 eV (14%)"}, "vibrations": "estimated", "desorption": {"log10_prefactor_per_second_at_250_C": 17.8, "log10_rate_constant_per_second": {"r²SCAN+rVV10": [3.9, 6.6, 8.3], "rev-vdW-DF2": [5.9, 8.2, 9.7], "optB88-vdW": [4.2, 6.8, 8.6], "HSE06-D3(BJ)": [4.8, 7.3, 9.0], "ωB97M-V": [3.8, 6.5, 8.3], "spread": [2.1, 1.7, 1.4]}}}, "fastest_reaction_by_r²SCAN+rVV10_at_250_C": {"equation": "O–H* + AlMe₃ → O–AlMe₂* + CH₄", "sort": "exchange of its Me with the face's O–H", "lengths_at_its_top_Å": {"O–H, parting": 1.12, "Al–C, parting": 2.07, "H–C, forming": 1.58, "Al–O, forming": 1.96}, "barrier_eV": {"r²SCAN+rVV10": 1.29, "rev-vdW-DF2": 1.32, "optB88-vdW": 1.21, "HSE06-D3(BJ)": 1.3, "ωB97M-V": 1.31, "spread": "0.11 eV (9%)"}, "top_eV": {"r²SCAN+rVV10": 0.0, "rev-vdW-DF2": 0.2, "optB88-vdW": -0.05, "HSE06-D3(BJ)": 0.09, "ωB97M-V": 0.02, "spread": "0.25 eV"}, "reaction_energy_with_the_by_product_in_the_gas_eV": {"r²SCAN+rVV10": -1.73, "rev-vdW-DF2": -1.55, "optB88-vdW": -1.79, "HSE06-D3(BJ)": -1.67, "ωB97M-V": -1.82, "spread": "0.27 eV (16%)"}, "desorption_barrier_of_the_by_product_eV": "The products lie under 0.1 eV higher apart than where the path ended, which may be a strained state.", "vibrations": "calculated and estimated", "log10_prefactor_per_second_at_250_C": 12.0}, "log10_rate_of_the_fastest_reaction_per_site_per_second": {"r²SCAN+rVV10": [-2.2, -1.5, -1.5], "rev-vdW-DF2": [-4.0, -3.5, -3.2], "optB88-vdW": [-1.4, -1.1, -1.1], "HSE06-D3(BJ)": [-2.8, -2.4, -2.3], "ωB97M-V": [-2.5, -1.7, -1.7], "spread": [2.6, 2.4, 2.1]}, "other_reactions": [{"equation": "O–[C₄H₁₂NSi]* + AlMe₃ → O–AlMe₂* + [C₄H₁₂NSi]Me, where the inhibitor's group is in square brackets", "doubts": ["Some of these results are doubtful; see the notes after them."], "r²SCAN+rVV10": {"top_eV": 0.64, "reaction_energy_with_the_by_product_in_the_gas_eV": -1.07}, "notes_on_the_results": {"doubts": ["Other bonds changed too, or an inhibitor was pushed up, and the energies include that."]}}]}}, "precursor_on_a_layer_with_one_molecule_missing": {"Cu(111)": "It wasn't calculated, since this layer isn't shown to stay at any of these temperatures, by any of the methods.", "SiO₂": {"cell": "1.45 nm², with 135 atoms in the slab and its layer, 1×1 k-points and a cutoff of 540 eV", "not_searched": ["The clean face's reaction AlMe₃ → AlC₂H₆* + CH₃* wasn't searched here."], "whole_molecule": {"held_by": "bonding of its Al to an inhibitor's N", "shortest_distances_Å": {"its Al to an inhibitor's N": 2.08}, "height_of_its_Al_above_the_undisturbed_layer's_highest_heavy_atom_Å": 0.8, "bader_charge_of_the_bound_molecule_e": 0.01, "binding_energy_eV": {"r²SCAN+rVV10": -1.19, "rev-vdW-DF2": -1.01, "optB88-vdW": -1.17, "HSE06-D3(BJ)": -1.16, "ωB97M-V": -1.17, "spread": "0.18 eV (15%)"}, "vibrations": "estimated", "desorption": {"log10_prefactor_per_second_at_250_C": 17.9, "log10_rate_constant_per_second": {"r²SCAN+rVV10": [5.2, 7.6, 9.3], "rev-vdW-DF2": [7.3, 9.3, 10.7], "optB88-vdW": [5.4, 7.8, 9.4], "HSE06-D3(BJ)": [5.5, 7.9, 9.5], "ωB97M-V": [5.3, 7.8, 9.4], "spread": [2.1, 1.7, 1.4]}}}, "fastest_reaction_by_r²SCAN+rVV10_at_250_C": {"equation": "O–H* + AlMe₃ → O–AlMe₂* + CH₄", "sort": "exchange of its Me with the face's O–H", "lengths_at_its_top_Å": {"O–H, parting": 1.13, "Al–C, parting": 2.09, "H–C, forming": 1.57, "Al–O, forming": 1.95}, "barrier_eV": {"r²SCAN+rVV10": 0.78, "rev-vdW-DF2": 0.74, "optB88-vdW": 0.68, "HSE06-D3(BJ)": 0.74, "ωB97M-V": 0.87, "spread": "0.19 eV (24%)"}, "top_eV": {"r²SCAN+rVV10": -0.41, "rev-vdW-DF2": -0.27, "optB88-vdW": -0.49, "HSE06-D3(BJ)": -0.42, "ωB97M-V": -0.3, "spread": "0.22 eV (54%)"}, "reaction_energy_with_the_by_product_in_the_gas_eV": {"r²SCAN+rVV10": -1.87, "rev-vdW-DF2": -1.8, "optB88-vdW": -2.02, "HSE06-D3(BJ)": -1.91, "ωB97M-V": -1.91, "spread": "0.22 eV (12%)"}, "desorption_barrier_of_the_by_product_eV": {"r²SCAN+rVV10": 0.19, "rev-vdW-DF2": 0.15, "optB88-vdW": 0.22, "HSE06-D3(BJ)": 0.18, "ωB97M-V": 0.2, "spread": "0.07 eV (37%)"}, "vibrations": "calculated and estimated", "log10_prefactor_per_second_at_250_C": 13.3, "notes_on_the_results": {"doubts": ["The search met a form of the layer that lies 0.30 eV below the one that it was given, and its energies count from that."]}}, "log10_rate_of_the_fastest_reaction_per_site_per_second": {"r²SCAN+rVV10": [4.0, 3.3, 2.8], "rev-vdW-DF2": [2.7, 2.1, 1.7], "optB88-vdW": [4.4, 4.0, 3.4], "HSE06-D3(BJ)": [4.1, 3.5, 2.9], "ωB97M-V": [3.0, 2.4, 1.9], "spread": [1.7, 1.9, 1.7]}, "other_reactions": [{"equation": "O–[C₄H₁₂NSi]* + AlMe₃ → O–AlMe₂* + [C₄H₁₂NSi]Me, where the inhibitor's group is in square brackets", "r²SCAN+rVV10": {"top_eV": 0.9, "reaction_energy_with_the_by_product_in_the_gas_eV": 0.17}, "notes_on_the_results": {"doubts": ["The search met a form of the layer that lies 0.30 eV below the one that it was given, and its energies count from that."]}}], "notes_on_the_results": {"doubts": ["The search met a form of the layer that lies 0.30 eV below the one that it was given, and its energies count from that."]}}}, "comparison": {"about": "These are calculated steps on ideal slabs, and no forecast of whether or where a film grows, even where the methods agree. A rule that we built on such steps called 22 of 50 published cases of selective deposition rightly (44%), where always saying “no selectivity” gets 25. What follows comes from the same states as the rates above. The precursor's uptake is how often an empty site gains it for at least a second. Where the bound molecule stays that long, every collision is assumed to count, less any that a calculated saddle before that state turns back. Otherwise it's the collisions times the chance of its likeliest reaction that leaves its central atom there. It has a range where a product can fall back or carry that atom off, or where the whole molecule, if it ignored its neighbours, would fill most sites but leaves within a second, as the further step that uses that state up takes a second or no time. Where r²SCAN+rVV10 has a by-product leave within that second, its calculated exit is the further step, and gives no range. By our own criterion the inhibitor stays where a lone molecule takes the layer's form within 100 s at 100 Pa, and then can't return to the gas within a second. A form that loses an H to a metal, or an acidic one to a bare metallic nitride's N or a metal's adsorbed O (whose hop to the metal is assumed), stays instead unless it's over 0.2 eV uphill in free energy, with that H adsorbed or gone as H₂ at 0.1 Pa, and always where we lack the H's energy. The layer is then taken to be complete, unless heat removes one of its molecules, or takes one over the top of a scission on a metal (other than a β hydrogen's), within a second, which may only thin it, and the precursor then has no rate. Nor has it where a form that wouldn't last crosses such a top, or loses one of two fragments other than H, sooner than it returns to the gas. Otherwise, where no form stays the surface is taken to be clean, though a few molecules may still break there, and where only another form does, whose layer wasn't calculated, the precursor has no rate. A layer is full by our own cut-off on what a further molecule gains, and a missing molecule's site is as it was before the inhibitor came. Further bonds, cross-links and reactions of a molecule's leftover ligands are left out, and only a few sorts of loss were searched. A form that has given off a by-product is assumed not to return, though on a hydroxylated oxide it might, by taking a neighbouring OH's proton.", "the_inhibitor's_fate": {"Cu(111)": {"r²SCAN+rVV10": ["has no known fate (its layer's energies and a lone molecule's disagree)", "doesn't stay", "doesn't stay"], "rev-vdW-DF2": ["doesn't stay", "doesn't stay", "doesn't stay"], "optB88-vdW": ["doesn't stay", "doesn't stay", "doesn't stay"]}, "SiO₂": {"r²SCAN+rVV10": ["stays", "stays", "stays"], "rev-vdW-DF2": ["stays", "stays", "stays"], "optB88-vdW": ["stays", "stays", "stays"], "HSE06-D3(BJ)": ["stays", "stays", "stays"], "ωB97M-V": ["stays", "stays", "stays"]}}, "log10_of_the_precursor's_uptake_on_Cu(111)_over_that_on_SiO₂": {"without the inhibitor": {"r²SCAN+rVV10": ["-2.6 to 0.0", "-3.0 to 0.0", "-3.2 to 0.0"], "rev-vdW-DF2": ["-7.6 to 0.0", "-7.1 to -0.1", "-6.6 to -0.5"], "optB88-vdW": ["-8.7 to 0.0", "-7.9 to -0.2", "-7.4 to -0.5"], "spread": [6.1, 4.9, 4.2]}}, "at_250_C": {"the inhibitor": "By r²SCAN+rVV10, on Cu(111) the inhibitor doesn't stay, and on SiO₂ it stays. On SiO₂ one more molecule would still lower the free energy, by up to 0.5 eV, so a real layer may be denser, and may block better. On SiO₂ each of its molecules keeps a reactive group on its Si, whose further reactions are left out.", "without the inhibitor": "By r²SCAN+rVV10, on Cu(111) the precursor is taken up by reacting (AlMe₃ → C₃H₈Al* + H*, by C–H scission), at about 10^1 s⁻¹, or at about 10^4 s⁻¹ if the product of another path (AlMe₃ → AlMe₂* + Me*), which can fall back, is used up at once. On Cu(111) that holds only if the H that it loses doesn't return. On SiO₂ the precursor is taken up by reacting (O–H* + AlMe₃ → O–AlMe₂* + CH₄), at about 10^4 s⁻¹. Its calculated uptake is left undecided between the two by all 3 methods. It's over 1 s⁻¹ on both by r²SCAN+rVV10."}}, "run_times": {"about": "Measured hours of all the calculations that this pair draws on, most of which other records share. A card is a GPU.", "programs": ["dft", "dft", "PET-MAD-S 1.6.0", "simple-dftd3 1.7"], "r²SCAN+rVV10": {"core_hours": 938.28}, "rev-vdW-DF2": {"core_hours": 72.31}, "optB88-vdW": {"core_hours": 72.84}, "HSE06-D3(BJ)": {"core_hours": 29.47, "card_hours": 0.16}, "ωB97M-V": {"core_hours": 69.81, "card_hours": 0.21}, "searches, and other runs": {"core_hours": 446.4, "card_hours": 0.17}}}